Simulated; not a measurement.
{"compound": "Ti(C15H39N4Si3)(Me)", "formula": "C16H42N4Si3Ti", "g_per_mol": 422.7, "ligands_with_charges_guessed_from_their_bond_lengths": {"C15H39N4Si3": "C[Si](C)(C)[N-]CCN(CC[N-][Si](C)(C)C)CC[N-][Si](C)(C)C, bound by 4 N in the start", "Me": "[CH3-], bound by 1 C in the start"}, "crystal": "This packing is hypothetical. The start is the measured structure of Zr(C15H39N4Si3)(Me) (at 125 K, MacMillan et al., 2008, doi:10.1107/S160053680800425X; COD 2217784), with its Zr replaced by Ti. A real crystal of the compound, if there is one, may pack or join in another way, which would probably make it less volatile. As it's used here, it's in Pbca and is made of molecules, with 8 C16H42N4Si3Ti in a primitive cell.", "method": "Plane-wave PAW DFT in VASP 6.6.1, at 520 eV, without spin–orbit coupling. rev-vdW-DF2 relaxed the crystal, with its cell and in its starting symmetry unless a mode at Γ proved clearly unstable, and the free molecule. r²SCAN-D4, r²SCAN+rVV10 and, in all but the dearest crystals, PBE0-D4 are single points on those structures. The compound is taken to stay this crystal and to evaporate whole: melting, other crystal forms, the loss of a ligand and decomposition weren't calculated, so a value doesn't show that it can be sublimed. Each molecule is in a cube that keeps it over 9 Å from its images, with a dipole correction. The crystal's k-mesh is 1×1×1 for its energies, in a primitive cell of 15.5×17.5×18.2 Å, and repeats over at least 10.5 Å for its relaxation. PBE0's exact exchange is cut off at 7 Å in both phases. No larger or smaller molecule was tried in the vapour. Its vibrations weren't calculated, so it has no vapour pressure, and the crystal's stability is untested.", "known_errors": ["In a check against measurements, rev-vdW-DF2 met our marks for enthalpies and temperatures, but missed our mark for changes between like compounds. They're mostly halides, carbonyls, cyclopentadienyls and β-diketonates, with no amide or alkoxide. Some vibrations, single points and gases' shapes were redone after its first scores.", "On 69 measured crystals the enthalpy's mean error was 13% in rev-vdW-DF2, 13% in r²SCAN-D4, 19% in r²SCAN+rVV10 and 11% in PBE0-D4, with biases of +8%, +3%, +17% and +3%. Part of that is the measurements', as two of one compound differ by 13% on average, in the 39 that have several. In rev-vdW-DF2 the change between 92 like pairs was off by 14 kJ/mol (81% of its mean size), with the right sign in 40 of the 53 changes of 10 kJ/mol or more.", "On 29, the kelvins at which a measured pressure is reached were off by 8%, 12%, 8% and 12%, in that order of methods, and the pressures by a mean 1.0, 1.6, 1.0 and 1.7 powers of ten. For the 16 metal-organics, hypothetical packings included, log10 of the calculated pressure over the measured one averaged +1.2, +1.9, +0.1 and +2.4, and 9 M(acac)3's entropies of sublimation were 12 to 20% too high, which r²SCAN+rVV10's high enthalpies offset.", "Hypothetical packings were off by 24% in 25 enthalpies and 15% in 6 temperatures, in rev-vdW-DF2. The worst temperature, ZrBr4's, was off by -44%.", "A second DFT program, our DFT code, repeated 44 early crystals' static energies on the same structures. It differed by a mean 1.5% in r²SCAN+rVV10, but was always lower in rev-vdW-DF2: by 4 to 7% for compounds with carbon, and by up to 18% for halides.", "In small crystals, 680 eV (six tested) or finer grids (five) moved the static energies by 0.6% at most. Another 3 Å on the least vacuum and the mesh's least repeat (eleven) moved them by up to 0.3%, or 2% in SbI3. A larger cell for the vibrations moved six crystals' entropies by up to 1.6%, and their lowest optical modes by up to 7%, but in 39 whose first cell had forces of over 0.04 eV/Å it moved the entropy by up to 6%, and in 17 of those a low mode by 10 to 58%. ", "For a random 30 early molecules of over 35 atoms, a longer search of the gas's shapes, from another seed, gained at most 0.6 kJ/mol (0.3% of the static energy). "], "spin": {"net_unpaired_electrons": "0", "about": "No other spin of the crystal's own molecule was calculated."}, "sublimation": [{"change": "Ti(C15H39N4Si3)(Me), crystal → Ti(C15H39N4Si3)(Me), gas", "static_energy_kJ_per_mol": {"rev-vdW-DF2": 122.1, "r²SCAN-D4": 106.2, "r²SCAN+rVV10": 121.9, "PBE0-D4": 103.5, "range": "18.6 kJ/mol, 16% of their mean size"}, "enthalpy_at_298_K_kJ_per_mol_guessed_as_2RT_less": {"rev-vdW-DF2": 117.1, "r²SCAN-D4": 101.2, "r²SCAN+rVV10": 116.9, "PBE0-D4": 98.6, "range": "18.5 kJ/mol, 17% of their mean size"}}], "parts_of_the_first_static_energy_kJ_per_mol": {"parting_the_rigid_molecules_in_rev-vdW-DF2": 127.7, "their_relaxing_in_the_gas_in_rev-vdW-DF2": -5.7, "the_D4_term_of_r²SCAN-D4": 79.7, "the_D4_term_of_PBE0-D4": 121.2}, "in_rev-vdW-DF2": {"mean_bonds_Å": {"relaxed_crystal": {"Ti–N": 2.091, "Ti–C": 2.149}, "gas": {"Ti–N": 2.106, "Ti–C": 2.138}}, "crystal": {"density_g_per_cm3": 1.137, "short_contacts_between_molecules_Å": {"H···H": 2.14, "C···H": 2.8, "C···C": 3.53}, "space_group": "Pbca", "hall_symbol": "-P 2ac 2ab", "cell_Å_and_degrees": [15.517, 17.506, 18.18, 90.0, 90.0, 90.0], "fractional_sites": "Ti 0.1286 0.2149 0.1218; Si 0.0519 0.3873 0.1385; Si 0.1230 0.1134 0.9680; Si 0.1660 0.1233 0.2741; N 0.1185 0.3214 0.0938; N 0.1753 0.1501 0.0454; N 0.1867 0.2005 0.2153; N 0.2824 0.2609 0.1002; C 0.1832 0.3502 0.0417; C 0.2680 0.1338 0.0502; C 0.2560 0.2550 0.2325; C 0.2725 0.3408 0.0765; C 0.3164 0.2094 0.0433; C 0.3243 0.2511 0.1720; C 0.9591 0.4158 0.0773; C 0.1146 0.4758 0.1639; C 0.0068 0.3450 0.2254; C 0.1889 0.1326 0.8828; C 0.0156 0.1610 0.9550; C 0.1129 0.0070 0.9788; C 0.2662 0.0975 0.3273; C 0.1323 0.0366 0.2192; C 0.0787 0.1459 0.3432; C 0.9991 0.1758 0.1401; H 0.1727 0.4109 0.0267; H 0.1805 0.3177 0.9895; H 0.2903 0.0933 0.0074; H 0.2838 0.1073 0.1038; H 0.2870 0.2431 0.2861; H 0.2305 0.3140 0.2359; H 0.3245 0.3581 0.0383; H 0.2764 0.3779 0.1255; H 0.3871 0.2021 0.0484; H 0.3029 0.2343 0.9888; H 0.3758 0.2938 0.1806; H 0.3544 0.1940 0.1735; H 0.9815 0.4373 0.0235; H 0.9190 0.4606 0.1030; H 0.9178 0.3657 0.0670; H 0.1426 0.5043 0.1154; H 0.1675 0.4628 0.2024; H 0.0714 0.5174 0.1909; H 0.9523 0.3067 0.2139; H 0.9831 0.3918 0.2608; H 0.0553 0.3124 0.2568; H 0.2550 0.1096 0.8859; H 0.1937 0.1945 0.8721; H 0.1574 0.1062 0.8346; H 0.9681 0.1438 0.9966; H 0.9897 0.1462 0.9003; H 0.0221 0.2238 0.9574; H 0.1777 0.9815 0.9838; H 0.0813 0.9796 0.9313; H 0.0766 0.9924 0.0289; H 0.3222 0.0873 0.2912; H 0.2542 0.0443 0.3582; H 0.2852 0.1414 0.3677; H 0.1746 0.0274 0.1712; H 0.0655 0.0405 0.1991; H 0.1370 0.9855 0.2547; H 0.0962 0.1964 0.3762; H 0.0686 0.0979 0.3817; H 0.0167 0.1582 0.3162; H 0.9904 0.1167 0.1202; H 0.9526 0.2123 0.1101; H 0.9813 0.1770 0.1989"}, "gas": {"Ti(C15H39N4Si3)(Me)": {"search": "The learned potential OrbMol-v2 relaxed 24 shaken starts, with any groups turned, and no other isomer tried. DFT relaxed the shape that it has in the crystal's start, and the potential's lowest. They ended within 0.3 kJ/mol.", "ligand_atoms_at_bonding_distance": "Ti has 1 C and 4 N", "dipole_D": 3.07, "structure_Å": "Ti -0.201 -0.234 -0.215; Si 0.345 -2.774 1.756; Si -2.925 1.526 0.129; Si 1.719 0.245 -2.808; N -0.032 -1.082 1.514; N -1.195 1.422 -0.123; N 1.510 -0.010 -1.088; N 1.199 1.398 1.286; C -0.020 -0.195 2.682; C -0.409 2.657 -0.056; C 2.675 0.158 -0.215; C 1.205 0.724 2.587; C 0.423 2.640 1.232; C 2.494 1.443 0.602; C -1.153 -3.688 2.438; C 1.768 -2.945 2.988; C 0.894 -3.560 0.138; C -3.615 -0.149 0.634; C -3.779 2.128 -1.437; C -3.297 2.744 1.525; C 2.844 1.734 -3.103; C 0.063 0.610 -3.622; C 2.505 -1.269 -3.604; C -1.342 -1.565 -1.439; H 0.014 -0.750 3.640; H -0.939 0.422 2.714; H -1.040 3.567 -0.071; H 0.269 2.737 -0.929; H 3.627 0.215 -0.780; H 2.776 -0.704 0.473; H 1.236 1.450 3.426; H 2.111 0.100 2.651; H 1.075 3.536 1.308; H -0.268 2.656 2.090; H 3.331 1.593 1.316; H 2.491 2.298 -0.093; H -1.482 -3.255 3.397; H -0.934 -4.755 2.611; H -1.999 -3.625 1.735; H 1.553 -2.479 3.962; H 2.694 -2.497 2.594; H 1.971 -4.013 3.176; H 0.054 -3.763 -0.541; H 1.386 -4.522 0.360; H 1.620 -2.930 -0.402; H -2.998 -0.634 1.408; H -3.702 -0.844 -0.213; H -4.625 -0.004 1.053; H -3.402 3.118 -1.742; H -4.869 2.214 -1.296; H -3.598 1.430 -2.270; H -2.896 3.752 1.337; H -2.887 2.390 2.485; H -4.388 2.845 1.650; H 2.385 2.663 -2.728; H 3.014 1.863 -4.185; H 3.832 1.629 -2.630; H -0.526 1.344 -3.047; H -0.553 -0.290 -3.751; H 0.246 1.038 -4.622; H 3.487 -1.492 -3.154; H 2.659 -1.125 -4.686; H 1.866 -2.156 -3.466; H -2.076 -1.011 -2.051; H -1.898 -2.293 -0.823; H -0.689 -2.132 -2.126"}}}, "run_times": ["r²SCAN single point on a molecule, to choose its spin, in VASP (66 atoms): 107 s on 16 vCPUs (AMD EPYC).", "rev-vdW-DF2 relaxation of a crystal and its cell in VASP (528 atoms): 6,565 s on 32 vCPUs (AMD EPYC).", "single points on a crystal, up to r²SCAN+rVV10, in VASP (528 atoms): 2,895 s on 32 vCPUs (AMD EPYC).", "single points on a crystal, up to PBE0, in VASP (528 atoms): 6,948 s on 32 vCPUs (AMD EPYC).", "rev-vdW-DF2 single point on a molecule in its crystal's shape, in VASP (66 atoms): 217 s on 16 vCPUs (AMD EPYC).", "a search of a molecule's shapes, with the learned potential OrbMol-v2 (66 atoms): 95 s on 8 vCPUs (Intel Xeon).", "rev-vdW-DF2 relaxation of a molecule in VASP, 2 runs (66 atoms): 1,363 to 1,744 s each on 16 vCPUs (AMD EPYC).", "single points on a molecule, up to r²SCAN+rVV10, in VASP (66 atoms): 776 s on 16 vCPUs (AMD EPYC).", "single points on a molecule, up to PBE0, in VASP (66 atoms): 1,080 s on 16 vCPUs (AMD EPYC)."]}